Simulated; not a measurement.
{"formula": "PdSeO3", "space_group": "C2/m", "property": "point defect", "of": {"defect": "interstitial Pd"}, "method": {"name": "HSE06 supercell at one k-point, with the atoms held where r²SCAN+rVV10 left them after a search in PBEsol, and corrected for its size", "program": "VASP 6.6.1, with our DFT code for the band gap and the permittivities, and pydefect 0.10.1 for the correction", "known_error": "This sort of defect wasn't checked systematically, but donors' levels deeper than 0.1 eV were 0.3 eV from measured ones on average, and anion vacancies' 0.5 eV."}, "notes": ["Charges from +4 to −2 were calculated, in a supercell of 50 atoms whose images lie 9.7 Å apart. There, at one mean-value k-point, away from Γ, VASP relaxed 16 defect structures with PBEsol, and then, with r²SCAN+rVV10, the best at each charge that the defect held. A relaxation stops, often at its first step in the second functional, once it is predicted to gain under 4 meV more in the first or 8 meV in the second, and that gain is counted. One that runs out of steps may have up to 50 meV left. The size correction (after Kumagai and Oba) uses a static permittivity of 5.1 to 7.6 by axis.", "VASP then ran HSE06 on four of the defect's structures and on the perfect cell, with the atoms held. Those are the states that were stable in r²SCAN or might become so, with any other spin that lay lowest in PBEsol but that neither of the two could hold, and the hybrid hasn't tested any other charge. The valence-band top is the perfect cell's highest level, moved by r²SCAN's step from its k-point to the true top, and the gap of 2.2 eV is HSE06's by our DFT code.", "Where Pd has a partly filled d or f shell, its levels are less sure, since its structures and spins come from semilocal functionals, and a hybrid too can misplace such a shell.", "Each charge's spin was chosen at a k-point that splits degenerate levels, and in PBEsol unless another came close there, so a higher one may be the true one. Only its likeliest places were calculated, so a lower one may have been missed. Only the nearest neighbours are listed, so longer bonds may be left out."], "caution": "The crystal's structure or ground state is in some doubt; see the notes after the results.", "values": {"host_band_gap_eV": 2.19, "stable_charges": [1, 0], "transition_levels": [{"charges": "+1/0", "above_valence_band_eV": 1.26, "below_conduction_band_eV": 0.93}]}, "structure": {"cell": {"a": 6.582, "b": 7.082, "c": 7.017, "beta": 117.35}, "sites": [["Pd", "4e", 0.25, 0.25, 0], ["Se", "4i", 0.1691, 0, 0.3556], ["O", "4i", 0.1136, 0, 0.8655], ["O", "8j", 0.2244, 0.3083, 0.7096]], "relaxed_in": "r²SCAN+rVV10", "starting_structure": "a calculated one from the Materials Project"}, "ground_state": {"method": "r²SCAN+rVV10", "program": "our DFT code", "energy_above_hull_meV_per_atom": 7, "magnetic_order": "none"}, "notes_on_the_results": {"notes": ["As the Fermi level rises through the gap, the defect's charge goes from +1 to 0. (+1/0) lies 1.26 eV above the valence-band top and 0.93 eV below the conduction-band bottom. No negative state was found to be stable in the gap (though the crossing (0/−1) lies only 0.19 eV inside the conduction band).", "Counting from the valence-band top, the study from r²SCAN+rVV10's energies, in the same gap, has (+2/+1) at 0.01 eV; (+1/0) at 1.07 eV.", "At a charge of +1, with one unpaired electron and 80% of the atoms' spin on one Pd, it has 4 O at 2.21 to 2.69 Å, 1 Se at 2.60 Å and 1 Pd at 2.68 Å. At a charge of 0, it has 1 Se at 2.34 Å, 5 O at 2.49 to 2.71 Å and 2 Pd at 2.85 Å.", "The remaining notes are on the crystal's structure and ground state.", "In our tests on compounds of Rh, Ir, Pd, Pt or Au with oxygen or a halogen, so narrow a gap in r²SCAN+rVV10 was typically 45 to 65% narrower than HSE06's, which may itself be too wide."]}, "run_times": {"this_property": ["Our DFT code, r²SCAN single point, 2 runs (10 atoms): 7 s (64 k-points) and 10 s (288 k-points) on 4 vCPUs (AMD EPYC).", "Our DFT code, r²SCAN single point with band energies (10 atoms, 144 k-points, bands at 258 k-points): 8 s on 16 vCPUs (AMD EPYC).", "Our DFT code, r²SCAN single point with band energies, 2 runs (10 atoms, 144 k-points): 7 s (bands at 22 k-points) and 11 s (bands at 4 k-points) on 4 vCPUs.", "Our DFT code, HSE06 single point with band energies (10 atoms, 128 k-points, bands at 2 k-points): 52 s on 16 vCPUs (AMD EPYC).", "Our DFT code, r²SCAN DFPT Γ-point phonons, permittivity and Born charges with their ground state (10 atoms, 288 k-points, further k-points of its own for the field's response): 3.7 min on 16 vCPUs (Intel Xeon).", "pydefect, finite-size charge corrections, 20 runs: 2 to 3 s each on 4 vCPUs, summing to 43 s.", "Its runs, timed or not, include those on the perfect crystal, and the semilocal search for the defect's structures."]}}